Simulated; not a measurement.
{"formula": "Cu2ZnSiS4", "space_group": "I-42m", "property": "point defect", "of": {"defect": "S vacancy"}, "method": {"name": "r²SCAN supercell at one k-point, searched from several starting structures in PBEsol, corrected for its size, and set against HSE06's band edges", "program": "VASP 6.6.1, with our DFT code for the band edges and the permittivity, and pydefect 0.10.1 for the correction", "known_error": "Seven anion vacancies' levels were 0.6 eV from measured ones on average; formation energies were 0.5 eV off for Schottky and Frenkel pairs, nearly all in halides, and a like calculation of neutral oxygen vacancies was 0.8 eV off."}, "notes": ["Charges from +2 to −4 were calculated, in a supercell of 48 atoms whose images lie 9.8 Å apart. There, at one mean-value k-point, away from Γ, VASP relaxed 21 defect structures with PBEsol, and then, with r²SCAN, the best at each charge that the defect held. A relaxation stops, often at its first step in the second functional, once it is predicted to gain under 4 meV more in the first or 8 meV in the second, and that gain is counted. One that runs out of steps may have up to 50 meV left. The size correction (after Kumagai and Oba) uses a static permittivity of 8.4 to 9.4 by axis.", "The remaining notes are on the crystal's structure and ground state.", "r²SCAN puts Cu's and Ag's filled d levels too high, so such a compound's gap is typically 0.6 to 1.1 eV too narrow, and can close."], "caution": "Some of these results are doubtful; see the notes after them.", "structure": {"cell": {"a": 5.225, "c": 10.486}, "sites": [["Cu", "4d", 0, 0.5, 0.25], ["Zn", "2a", 0, 0, 0], ["Si", "2b", 0, 0, 0.5], ["S", "8i", 0.2333, 0.2333, 0.3772]], "relaxed_in": "r²SCAN", "starting_structure": "a calculated one from the Alexandria database"}, "values": {"host_band_gap_eV": 2.54, "stable_charges": null, "transition_levels": [{"charges": "+2/0", "above_valence_band_eV": 0.4, "below_conduction_band_eV": 2.15}, {"charges": "0/-1", "above_valence_band_eV": null, "below_conduction_band_eV": null}, {"charges": "-1/-2", "above_valence_band_eV": null, "below_conduction_band_eV": null}], "formation_energy_with_fermi_level_at_valence_band_top_eV": {"+2": 1.43, "+1": 2.35, "0": 2.22, "-1": null, "-2": 6.06, "-3": 8.88, "-4": 11.78}, "formation_energy_with_fermi_level_in_mid_gap_eV": 2.22, "growth_for_these_energies": {"favours_the_defect": "most", "chemical_potentials_from_elements_at_0_K_eV": {"S": -1.05}, "in_equilibrium_with": ["solid Cu₄Si from our own calculations", "solid SiS₂ from the Materials Project", "solid ZnS from the Materials Project"]}, "opposite_growth": {"chemical_potentials_from_elements_at_0_K_eV": {"S": -0.55}, "in_equilibrium_with": ["solid SiS₂ from the Materials Project", "solid ZnS from the Materials Project", "solid Cu₃SiS₄ from Alexandria"], "adds_to_formation_energy_eV": 0.5}, "unpaired_electrons": {"+2": 0, "0": 0, "-1": 1, "-2": 0}}, "ground_state": {"method": "r²SCAN", "program": "our DFT code", "energy_above_hull_meV_per_atom": 0, "magnetic_order": "none"}, "notes_on_the_results": {"notes": ["Aligned by the mean electrostatic potential, HSE06's valence-band top lies 0.73 eV below r²SCAN's, and its conduction-band bottom 0.15 eV above r²SCAN's, whose gap is 1.67 eV with the supercell's settings. Unless it is said below, a deep level stays put while those edges move, so its depth changes by that edge's shift.", "The level (+2/0) takes more than one electron at once (negative U), and there the charge +1 lies 0.53 eV higher.", "At a charge of +2, one Si atom nearby moves 1.0 Å away from the site, and then has 3 S at 2.10 Å. At a charge of 0, its nearest Si (at first 2.15 Å away) moves about 0.2 Å inwards, its 2 nearest Cu (at first 2.28 Å away) move about 0.55 Å outwards, and its nearest Zn (at first 2.35 Å away) moves about 0.6 Å inwards. At a charge of −1, with one unpaired electron and 57% of the atoms' spin on one Si, two Cu and one Zn, one Zn atom nearby moves 1.1 Å towards the site, and then has 2 Cu at 2.54 Å, 1 Si at 2.67 Å and 3 S at 2.68 to 2.90 Å. At a charge of −2, one Zn atom nearby moves 1.6 Å towards the site, and then has 1 Si at 2.39 Å and 2 Cu at 2.42 Å.", "At a charge of −4 it or the atoms near it can rearrange, but the best such structure that was found misses being stable by 0.63 eV where it comes nearest: one Zn atom nearby moves 1.9 Å towards the site, and then has 2 Cu at 2.46 Å and 3 S at 2.47 to 2.68 Å.", "The following capture's numbers are only for information, and aren't settled, since the energy of one of its two charges isn't. At a charge of −1 the defect can capture a hole from the valence-band top, which frees 1.90 eV. The atoms then move, by 12.3 amu^½ Å in mass-weighted distance, and give 0.63 eV to phonons, so the emission peaks at 1.27 eV. Of that relaxation, 0.07 eV is the correction for the cell's size, mostly for the ions' polarisation beyond it. The motion and its forces are only those within the cell. By the forces that set off that motion, the phonons' mean energy is 16 meV, and so the Huang–Rhys factor is 40. That makes the band 0.24 eV wide at half its height in the cold, and 0.43 eV at 300 K. The two states' parabolas cross 0.64 eV up, which is the classical barrier to capture without light. Any error in HSE06's gap passes into these energies.", "A separate search, for the crystal's doping limits, found this defect lower, with a formation energy at the valence-band top of 3.68 eV at a charge of −1. So which charges are stable isn't settled, nor is any level or energy that this undercuts.", "These numbers aren't settled, and are only for information. The charges that came out stable are +2, 0, −1 and −2. With the Fermi level at the valence-band top, the formation energy came out at 4.12 eV at a charge of −1. Counted from the valence-band top, the runs put the level (0/−1) at 1.91 eV and the level (−1/−2) at 1.94 eV.", "The size correction reaches 3.7 eV, so the energy at a charge of −3 and −4 is less sure. The level (+2/0) lies inside r²SCAN's own valence band, and would leave the gap if it moved with that edge to HSE06's. Only the nearest neighbours are listed, so longer bonds may be left out. HSE06 often makes so wide a gap too narrow, by a few tenths of an eV or, in the widest, by over 2 eV, so levels may lie further from one edge or both than is given, and one just inside the true gap may be missed. The edges' error also passes into the formation energies of charged states, and of those with a shallow or localised carrier.", "Another form of this crystal is 4 meV per atom lower, so this one may be unstable to a distortion that this supercell can't hold."]}, "run_times": {"this_property": ["Our DFT code, r²SCAN single point (8 atoms, 75 k-points): 6 s on 4 vCPUs (AMD EPYC).", "Our DFT code, HSE06 single point with band energies (8 atoms, 75 k-points, bands at 3 k-points): 46 s on 16 vCPUs (AMD EPYC).", "Our DFT code, r²SCAN single point with band energies (8 atoms, 147 k-points, bands at 4 k-points): 6 s on 4 vCPUs (AMD EPYC).", "Our DFT code, r²SCAN DFPT Γ-point phonons, permittivity and Born charges with their ground state (8 atoms, 5×5×5 k-mesh, further k-points of its own for the field's response): 24 s on 16 vCPUs (AMD EPYC).", "pydefect, finite-size charge corrections, 24 runs: 2 to 3 s each on 4 vCPUs (AMD EPYC), summing to 51 s.", "Its runs, timed or not, include those on the perfect crystal, and any on an element, but not those behind its hull of competing phases."]}}